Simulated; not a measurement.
{"formula": "WMoS4", "space_group": "P-6m2", "property": "doping limits", "method": {"name": "r²SCAN+rVV10 supercells of the charged native defects, at one k-point, corrected for their size, and set against HSE06's band edges", "program": "VASP 6.6.1, with our DFT code for the band edges and the permittivity, and pydefect 0.10.1 for the correction", "known_error": "Where two crystals' limits differed by 0.75 eV or more, the one with the lower value had reached the higher measured carrier density in 26 of 26 p-type pairs, mostly against three oxides, and 36 of 47 n-type ones, and in wide gaps the limits can be too hopeful by 0.7 eV or more."}, "notes": ["A limit is the Fermi level at which the first of these native defects costs nothing, and says nothing of whether a dopant dissolves or is shallow."], "caution": "The crystal's structure or ground state is in some doubt; see the notes after the results.", "values": {"host_band_gap_eV": 1.37, "p_type_limit_above_valence_band_eV": -1.69, "n_type_limit_below_conduction_band_eV": -1.2, "growth_for_these_limits": "the best for each doping", "are_only_lower_bounds": true}, "structure": {"cell": {"a": 3.171, "c": 12.464}, "sites": [["W", "1a", 0, 0, 0], ["Mo", "1d", "1/3", "2/3", 0.5], ["S", "2g", 0, 0, 0.3751], ["S", "2h", "1/3", "2/3", 0.1253]], "relaxed_in": "r²SCAN+rVV10", "starting_structure": "a calculated one from the Alexandria database"}, "ground_state": {"method": "r²SCAN+rVV10", "program": "our DFT code", "energy_above_hull_meV_per_atom": 0, "magnetic_order": "none"}, "notes_on_the_results": {"notes": ["The limits are from vacancies of W, Mo and S; interstitial W, Mo and S; the antisites S on W, S on Mo, W on S and Mo on S. Of the sites of S, only three were calculated. Net charges are in brackets, with any spin. With its electrons paired, each is taken at its usual charges, or, if it has none, at growing charges of both signs, up to one that is too great for it, and beyond 4 only as far as its ions' full charges lead. Unpaired electrons are tried where one of those states has a level for them. A listed state needn't be the defect's stable one anywhere in the gap, and at a high charge may include carriers that the host traps beside it. The supercell has 54 atoms, and its images lie 9.5 Å apart. There, at one mean-value k-point, away from Γ, VASP relaxed 116 defect structures with PBEsol, and then, with r²SCAN+rVV10, each defect's best at each charge that it held. A relaxation stops, often at its first step in the second functional, once it is predicted to gain under 4 meV more in the first or 8 meV in the second, and that gain is counted. One that runs out of steps may have up to 50 meV left. The size correction (after Kumagai and Oba) uses a static permittivity of 5.6 to 14.1 by axis.", "Aligned by the mean electrostatic potential, HSE06's valence-band top lies 0.25 eV below r²SCAN+rVV10's, and its conduction-band bottom 0.09 eV above r²SCAN+rVV10's, whose gap is 1.02 eV with the supercell's settings. These values leave out spin–orbit coupling, which narrows the ground state's gap by 0.02 eV. The chemical potentials are bounded by the crystal's competing phases, calculated in our DFT code with r²SCAN+rVV10 at 0 K. Any lower form of its own formula is ignored.", "p-type limit: −1.69 eV, counted from the valence-band top into the gap, and so inside the band. Only with the Fermi level there would interstitial Mo (4+) cost nothing. This is in the growth that favours p-type doping most, with chemical potentials, counted from the elements at 0 K, of −2.75 eV for W, −2.97 eV for Mo and 0.00 eV for S, in equilibrium with elemental S, solid MoS₂ from the Materials Project and solid WS₂ from the Materials Project.", "In that growth, with the Fermi level at the valence-band top, the formation energies, in the order in which the donors would pin it, are 6.74 eV for interstitial Mo (4+), 5.09 eV for interstitial Mo (3+, spin 3/2), 7.33 eV for interstitial W (4+), 6.10 eV for interstitial W (3+, spin 3/2), 5.43 eV for interstitial Mo (2+, spin 2), 8.21 eV for Mo on S (2+), 8.92 eV for W on S (2+), 6.40 eV for interstitial Mo (+, spin 3/2), 7.29 eV for Mo on S (+, spin 1/2) and 8.09 eV for W on S (+, spin 1/2). Where a defect costs more at a greater charge, by these energies it never takes that charge with the Fermi level in the gap. Interstitial Mo (4+) has 6 S at 2.41 to 2.46 Å.", "n-type limit: −1.20 eV, counted from the conduction-band bottom into the gap, and so inside the band. Only with the Fermi level there would the S vacancy (2−) and the W vacancy (4−) cost nothing. This is in the growth that favours n-type doping most, with chemical potentials, counted from the elements at 0 K, of −1.33 eV for W, −1.55 eV for Mo and −0.71 eV for S, in equilibrium with solid MoS₂ from the Materials Project and solid WS₂ from the Materials Project.", "In that growth, with the Fermi level at the conduction-band bottom, the formation energies, in the order in which the acceptors would pin it, are 2.41 eV for the S vacancy (2−), 4.82 eV for the W vacancy (4−), 4.94 eV for the Mo vacancy (4−), 4.30 eV for the W vacancy (3−, spin 1/2), 4.53 eV for the Mo vacancy (3−, spin 1/2), 6.61 eV for W on S (4−), 2.02 eV for the S vacancy (−, spin 1/2), 4.14 eV for interstitial S (2−), 4.22 eV for the W vacancy (2−, spin 1), 6.84 eV for W on S (3−, spin 1/2), 5.01 eV for S on Mo (2−), 5.41 eV for S on W (2−), 7.14 eV for W on S (2−), 4.31 eV for interstitial S (−, spin 1/2), 4.56 eV for the W vacancy (−, spin 1/2), 4.95 eV for S on Mo (−, spin 1/2), 5.23 eV for S on W (−, spin 1/2), 5.27 eV for Mo on S (−, spin 3/2) and 6.96 eV for W on S (−, spin 3/2). Where a defect costs more at a greater charge, by these energies it never takes that charge with the Fermi level in the gap. Around the S vacancy (2−), its 3 nearest Mo (at first 2.40 Å away) move by under 0.05 Å on average.", "The S vacancy (2+), the S vacancy (+), interstitial W (5+), interstitial Mo (5+), S on W (2+), S on W (+), S on Mo (2+), S on Mo (+), W on S (4+), W on S (3+), Mo on S (4+) and Mo on S (3+) are left out, since each doesn't hold that charge here, and takes electrons from the valence band or from distant atoms. S on W (4−), S on W (3−), S on Mo (4−), S on Mo (3−) and Mo on S (2−) are left out, since each doesn't hold that charge here, and gives electrons to the conduction band or to distant atoms. Whether a defect holds a charge was tested only in PBEsol or r²SCAN, so a state that is left out might be held with the Fermi level between r²SCAN's band edge and HSE06's. Both limits lie beyond r²SCAN's own band edges, so such a state could pin the Fermi level sooner. W on Mo and Mo on W weren't calculated, being neutral at the ions' usual charges. But such an added ion may take another charge, so a limit may be too hopeful. A hole or an electron in a wide orbital that is made of a band's own states is taken to move with that band's edge from r²SCAN to HSE06. The formation energies above include that change, which is 0.51 eV for W on S (2+), 0.51 eV for Mo on S (2+), 0.37 eV for the W vacancy (4−) and 0.19 eV for S on W (2−). Far inside a band, a charge state that wasn't calculated can form first. So may one that the defect doesn't hold at the band's edge. Such a limit can therefore be too hopeful, by up to about 1 eV.", "The remaining notes are on the crystal's structure and ground state.", "The crystal's relaxation began in space group P3m1 with 6 atoms in the primitive cell, and ended within 0.03 Å of the higher symmetry of space group P-6m2.", "At its size, the gap in r²SCAN+rVV10 is typically 20 to 40% too narrow, by our tests, and can be under half the real one."]}, "run_times": {"this_property": ["Our DFT code, r²SCAN single point, 2 runs (6 atoms): 5 s (98 k-points) and 8 s (432 k-points) on 4 vCPUs (AMD EPYC).", "Our DFT code, r²SCAN single point with band energies, 3 runs (6 atoms, 225 k-points): from 5 s (bands at 17 k-points) to 13 s (bands at 179 k-points) on 4 vCPUs (AMD EPYC), summing to 24 s.", "Our DFT code, HSE06 single point with band energies (6 atoms, 225 k-points, bands at 1 k-point): 37 s on 16 vCPUs (AMD EPYC).", "Our DFT code, HSE06 single point (6 atoms, 225 k-points): 27 s on 16 vCPUs (AMD EPYC).", "Our DFT code, r²SCAN DFPT Γ-point phonons, permittivity and Born charges with their ground state (6 atoms, 225 k-points, 4,704-point non-uniform k-mesh for the field's response in a reduced basis): 7.6 min on 16 vCPUs (AMD EPYC).", "pydefect, finite-size charge corrections, 157 runs: 2 to 4 s each on 4 vCPUs, summing to 6.7 min.", "Its runs, timed or not, include those on the perfect crystal, and any on an element, but not those behind its hull of competing phases."]}}